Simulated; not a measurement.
{"formula": "SnNb2O6", "space_group": "C2/c", "property": "point defect", "of": {"defect": "Ni on Nb's site"}, "method": {"name": "r²SCAN supercell at one k-point, searched from several starting structures in PBEsol, relaxed in VASP, given its energies by single points in our DFT code, corrected for its size, and set against HSE06's band edges", "program": "VASP 6.6.1 for the supercells' structures, with our DFT code for their energies, our DFT code for the band edges and the permittivity, and pydefect 0.10.1 for the correction", "known_error": "Twenty-nine levels of Ti to Cu, nearly all in tetrahedral semiconductors, were 0.2 eV from measured ones on average, but both in gaps of over 3.5 eV were 0.8 too high; formation energies were 0.5 eV off for Schottky and Frenkel pairs, nearly all in halides, and a like calculation of neutral oxygen vacancies was 0.8 eV off. All those tests but the oxygen vacancies' had VASP's energies for the supercells, and not our DFT code's. The cells weren't relaxed again in our DFT code, which would usually change the energies only slightly."}, "notes": ["Charges from +1 to −4 were calculated, in a supercell of 72 atoms whose images lie 10.4 Å apart. There, at one mean-value k-point, away from Γ, VASP relaxed 26 defect structures with PBEsol, and then, with r²SCAN, the best at each charge that the defect held. A relaxation stops, often at its first step in the second functional, once it is predicted to gain under 4 meV more in the first or 8 meV in the second, and that gain is counted. One that runs out of steps may have up to 50 meV left. The size correction (after Kumagai and Oba) uses a static permittivity of 20 to over 200 by axis.", "Where Ni has a partly filled d or f shell, its levels are less sure, since r²SCAN misplaces such a shell.", "Only the nearest neighbours are listed, so longer bonds may be left out. In such a compound of Nb, HSE06's gap may be too wide as well as too narrow, and the levels' depths err with it. The edges' error also passes into the formation energies of charged states, and of those with a shallow or localised carrier.", "The remaining notes are on the crystal's structure and ground state.", "The gap in r²SCAN is typically 20 to 30% too narrow, by our tests."], "caution": "Some of these results are doubtful; see the notes after them.", "values": {"host_band_gap_eV": 2.5, "stable_charges": null, "transition_levels": [{"charges": "0/-2", "above_valence_band_eV": null, "below_conduction_band_eV": null}, {"charges": "-2/-3", "above_valence_band_eV": 0.3, "below_conduction_band_eV": 2.2}], "formation_energy_with_fermi_level_at_valence_band_top_eV": {"0": null, "-1": 5.38, "-2": 5.45, "-3": 5.75}, "formation_energy_with_fermi_level_in_mid_gap_eV": 1.99, "growth_for_these_energies": {"favours_the_defect": "most", "chemical_potentials_from_elements_at_0_K_eV": {"Ni": -0.2, "Nb": -3.74}, "in_equilibrium_with": ["solid SnO₂ from the Materials Project", "solid NiNb₂O₆ from the Materials Project"]}, "unpaired_electrons": {"-2": 3, "-3": 2}}, "structure": {"cell": {"a": 17.168, "b": 4.892, "c": 5.586, "beta": 91.4}, "sites": [["Sn", "4e", 0, 0.2273, 0.25], ["Nb", "8f", 0.1699, 0.2407, 0.6749], ["O", "8f", 0.0729, 0.0804, 0.5931], ["O", "8f", 0.1435, 0.4605, 0.9267], ["O", "8f", 0.2192, 0.0607, 0.3508]], "relaxed_in": "r²SCAN", "starting_structure": "a measured one from the Crystallography Open Database"}, "ground_state": {"method": "r²SCAN", "program": "our DFT code", "energy_above_hull_meV_per_atom": 0, "magnetic_order": "none"}, "notes_on_the_results": {"notes": ["Aligned by the mean electrostatic potential, HSE06's valence-band top lies 0.28 eV below r²SCAN's, and its conduction-band bottom 0.34 eV above r²SCAN's, whose gap is 1.89 eV with the supercell's settings. These values leave out spin–orbit coupling, which hardly changes the ground state's gap. Unless it is said below, a deep level stays put while those edges move, so its depth changes by that edge's shift.", "The formation energies and levels are from single points in our DFT code with r²SCAN, at the same k-point, on the structures that VASP relaxed: the perfect cell's and the defect's at charges of +1, −1, −2 and −3. The elements' energies are our DFT code's too, as the chemical potentials are. The structures, the spins, the orbitals that decide which states count and the relaxation that follows a capture are VASP's. So are r²SCAN's own gap and band edges above. Any other structure's energy is VASP's, plus the two codes' difference at the nearest of those charges.", "The level (0/−2) isn't given: a further hole may well be held like the one before it, but this method can't show how deeply. At a charge of −2 the hole has a wide orbital made of the band's own states, so that hole's energy is counted from the valence-band top, and moves with it from r²SCAN to HSE06.", "At a charge of −3, with two unpaired electrons and 84% of the atoms' spin on one Ni, it has 6 O at 1.97 to 2.10 Å, where Nb had 6 O at 1.84 to 2.20 Å. At a charge of −2, with three unpaired electrons and 61% of the atoms' spin on one Ni, it has 6 O at 1.97 to 2.11 Å, where Nb had 6 O at 1.84 to 2.20 Å. At a charge of +1, it has 6 O at 1.87 to 1.98 Å, where Nb had 6 O at 1.84 to 2.20 Å.", "The following capture's numbers are only for information, and aren't settled, since a carrier has a wide orbital, which so small a cell confines. At a charge of −2 the defect can capture an electron from the conduction-band bottom, which frees 2.20 eV. The atoms then move, by 2.2 amu^½ Å in mass-weighted distance, and give 0.43 eV to phonons, so the emission peaks at 1.77 eV. Of that relaxation, 0.24 eV is the correction for the cell's size, mostly for the ions' polarisation beyond it. The motion and its forces are only those within the cell. By the forces that set off that motion, the phonons' mean energy is 55 meV, and so the Huang–Rhys factor is 7.8. That makes the band 0.36 eV wide at half its height in the cold, and 0.41 eV at 300 K. The two states' parabolas cross 1.8 eV up, which is the classical barrier to capture without light. Any error in HSE06's gap passes into these energies.", "These further numbers aren't settled. A state at a charge of 0 isn't counted, since some of the charge is in a band. If it is counted, then by r²SCAN's own states, at +1, 0, −1, −2 and −3, (0/−1) lies 0.05 eV inside the valence band, and (+1/−2) lies 0.10 eV above the valence-band top. A carrier in a wide orbital is counted from its band edge there, and moves with it from r²SCAN to HSE06. The energy of so spread a hole depends on the cell. At its one k-point, the perfect crystal's highest filled level lies 0.04 eV below the valence-band top.", "Whether a charge more positive than 0 is stable isn't known, since that turns on an energy that this method can't give.", "These numbers aren't settled, and are only for information. The charges that came out stable are +1, −2 and −3. With the Fermi level at the valence-band top, the formation energy came out at 5.14 eV at a charge of +1 and 5.38 eV or less at 0. A bound isn't a run's energy, but that of the next charge with a weakly bound carrier added. Counted from the valence-band top, the runs put the level (+1/−2) at 0.10 eV.", "O₂ is taken as no richer than at 1000 K and 1 bar, and all else is at 0 K. With the Fermi level less than 0.59 eV below the conduction-band bottom its energy is below zero, so it would form until it had pushed the Fermi level back."]}, "run_times": {"this_property": ["Our DFT code, r²SCAN single point, 6 runs: from 10 s (18 atoms, 36 k-points) to 78 s (72 atoms, 1 k-point, spin-polarised, charged cell) on 4 vCPUs (Intel Xeon), summing to 4.8 min.", "Our DFT code, HSE06 single point with band energies (18 atoms, 36 k-points, bands at 3 k-points): 58 s on 16 vCPUs (AMD EPYC).", "Our DFT code, r²SCAN single point with band energies (18 atoms, 100 k-points, bands at 4 k-points): 18 s on 4 vCPUs (AMD EPYC 9R45).", "Our DFT code, r²SCAN DFPT Γ-point phonons, permittivity and Born charges with their ground state (18 atoms, 72 k-points, 72-point k-mesh for the density and further k-points of its own for the field's response): 53 s on 16 vCPUs (Intel Xeon).", "Our DFT code, r²SCAN DFPT Γ-point phonons with their ground state (18 atoms, 270 k-points): 3.0 min on 16 vCPUs (Intel Xeon).", "pydefect, finite-size charge corrections, 28 runs: 2 to 4 s each on 4 vCPUs, summing to 65 s.", "Its runs, timed or not, include those on the perfect crystal, and any on an element, but not those behind its hull of competing phases."]}}